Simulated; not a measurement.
{"formula": "BaCuSF", "space_group": "P4/nmm", "property": "point defect", "of": {"defect": "O on F's site"}, "method": {"name": "r²SCAN supercell at one k-point, searched from several starting structures in PBEsol, corrected for its size, and set against HSE06's band edges", "program": "VASP 6.6.1, with our DFT code for the band edges and the permittivity, and pydefect 0.10.1 for the correction", "known_error": "Twenty-four acceptors' levels were 0.26 eV from measured ones on average, and mostly too deep; formation energies were 0.5 eV off for Schottky and Frenkel pairs, nearly all in halides, and a like calculation of neutral oxygen vacancies was 0.8 eV off."}, "notes": ["Charges from +1 to −1 were calculated, in a supercell of 64 atoms whose images lie 11.6 Å apart. There, at one mean-value k-point, away from Γ, VASP relaxed eight defect structures with PBEsol, and then, with r²SCAN, the best at each charge that the defect held. A relaxation stops, often at its first step in the second functional, once it is predicted to gain under 4 meV more in the first or 8 meV in the second, and that gain is counted. One that runs out of steps may have up to 50 meV left. The size correction (after Kumagai and Oba) uses a static permittivity of 12.2 to 14.0 by axis.", "The remaining notes are on the crystal's structure and ground state.", "r²SCAN puts Cu's and Ag's filled d levels too high, so such a compound's gap is typically 0.6 to 1.1 eV too narrow, and can close."], "caution": "Some of these results are doubtful; see the notes after them.", "structure": {"origin_choice": 2, "cell": {"a": 4.092, "c": 9.071}, "sites": [["Ba", "2c", 0.25, 0.25, 0.3209], ["Cu", "2a", 0.75, 0.25, 0], ["S", "2c", 0.25, 0.25, 0.8568], ["F", "2b", 0.75, 0.25, 0.5]], "relaxed_in": "r²SCAN", "starting_structure": "a calculated one from the Materials Project"}, "values": {"host_band_gap_eV": 2.76, "stable_charges": [0, -1], "transition_levels": [{"charges": "0/-1", "above_valence_band_eV": 0.12, "below_conduction_band_eV": 2.64, "kind": "shallow acceptor"}], "formation_energy_with_fermi_level_at_valence_band_top_eV": {"0": 1.63, "-1": 1.75}, "formation_energy_with_fermi_level_in_mid_gap_eV": 0.37, "growth_for_these_energies": {"favours_the_defect": "most", "chemical_potentials_from_elements_at_0_K_eV": {"O": -2.46, "F": -4.27}, "in_equilibrium_with": ["elemental Cu", "solid BaS from the Materials Project", "solid BaSO₄ from the Materials Project"]}}, "ground_state": {"method": "r²SCAN", "program": "our DFT code", "energy_above_hull_meV_per_atom": 0, "magnetic_order": "none"}, "notes_on_the_results": {"notes": ["Aligned by the mean electrostatic potential, HSE06's valence-band top lies 0.70 eV below r²SCAN's, and its conduction-band bottom 0.18 eV above r²SCAN's, whose gap is 1.87 eV with the supercell's settings. Unless it is said below, a deep level stays put while those edges move, so its depth changes by that edge's shift.", "The level (0/−1) is shallow: no deeper state of its hole was found by a search that began in PBEsol, and a hydrogen-like model with a calculated band mass of 1.5 free-electron masses binds it by roughly 0.12 eV.", "At a charge of −1, it has 4 Ba at 2.49 Å and 4 F at 3.00 Å, where F had 4 Ba at 2.61 Å and 4 F at 2.89 Å.", "F₂ and O₂ are taken as no richer than at 1000 K and 1 bar, and all else is at 0 K. With the Fermi level less than 1.01 eV below the conduction-band bottom its energy is below zero, so it would form until it had pushed the Fermi level back.", "Only the nearest neighbours are listed, so longer bonds may be left out. HSE06 often makes so wide a gap too narrow, by a few tenths of an eV or, in the widest, by over 2 eV, so levels may lie further from one edge or both than is given, and one just inside the true gap may be missed. The edges' error also passes into the formation energies of charged states, and of those with a shallow or localised carrier."]}, "run_times": {"this_property": ["Our DFT code, r²SCAN single point (8 atoms, 64 k-points): 16 s on 4 vCPUs (AMD EPYC 7R43).", "Our DFT code, HSE06 single point (8 atoms, 64 k-points): 10 s on 16 vCPUs (AMD EPYC).", "Our DFT code, r²SCAN single point with band energies (8 atoms, 128 k-points, bands at 4 k-points): 4 s on 4 vCPUs (AMD EPYC 9R45).", "Our DFT code, r²SCAN DFPT Γ-point phonons, permittivity and Born charges with their ground state (8 atoms, 100 k-points, further k-points of its own for the field's response): 63 s on 4 vCPUs (Intel Xeon 6975P-C).", "pydefect, finite-size charge corrections, 7 runs: 2 to 3 s each on 4 vCPUs (AMD EPYC), summing to 17 s.", "Its runs, timed or not, include those on the perfect crystal, and any on an element, but not those behind its hull of competing phases."]}}